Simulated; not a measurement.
{"formula": "CmNbO4", "space_group": "P2/c", "property": "relaxed structure and formation energy", "method": {"name": "r²SCAN", "program": "dft", "known_error": "On compounds of Pa to Cm in our tests, with or without rVV10, it missed over 50 measured formation enthalpies by 0.07 to 0.08 eV per atom and 147 volumes by 2.2% on average."}, "notes": ["DFT took every step of the relaxation. No distortion of lower symmetry was looked for, except any that an order of spins or orbitals brings, so the crystal may be unstable against one.", "The values with spin–orbit coupling rest on a further run, with no atom moved and the spins started along c. All the others leave it out. With Pa to Cm we haven't tested the coupling's effect on the formation energy against measurement, and it can differ much between functionals and between programs.", "The hull is built from a list of measured and predicted phases of these elements, in the same method. Most of those were relaxed by a learned potential and then loosely by DFT, which in a few left the potential's cell as it was.", "In our tests the cohesive energies of 22 transition metals missed by 0.4 eV per atom on average, and a compound carries its elements' errors in proportion.", "In our tests the cohesive energies of Th to Cm missed by up to 1 eV per atom.", "The density takes Cm's mass number as 247.", "A label such as O1 counts that element's sites, in the structure's order.", "Nearly all the compounds of Cm from which the hull is built are copies of like elements' compounds, so a missing competing phase is likelier than usual.", "Curium has no stable isotope, so this crystal is radioactive.", "Its gap is called direct or indirect in the zone of the magnetic cell, which is twice as large as the crystal's primitive cell and folds its bands.", "In a wide-gap oxide of Ti, V, Nb, Ta, Mo or W, the gap in r²SCAN is typically 0 to 15% below the measured edge of absorption, by our tests.", "With spin–orbit coupling a gap in r²SCAN is usually too narrow, so it needn't be nearer the real one than the gap without.", "r²SCAN can choose the wrong magnetic order, or give one to a crystal that really has none."], "structure": {"cell": {"a": 5.211, "b": 5.574, "c": 5.419, "beta": 95.84}, "sites": [["Cm", "2e", 0, 0.2398, 0.25], ["Nb", "2f", 0.5, 0.6963, 0.25], ["O", "4g", 0.258, 0.0886, 0.6045], ["O", "4g", 0.2701, 0.4391, 0.9819]], "relaxed_in": "r²SCAN", "before_relaxation": {"source": "a guess, made by putting other elements into another crystal's structure, with its cell estimated from like compounds, by learned potentials and a fit to DFT's volumes", "space_group": "P2/c", "cell": {"a": 5.243, "b": 5.61, "c": 5.43, "beta": 96.15}, "sites": [["Cm", "2e", 0, 0.2408, 0.25], ["Nb", "2f", 0.5, 0.6939, 0.25], ["O", "4g", 0.2561, 0.0894, 0.6064], ["O", "4g", 0.2703, 0.4397, 0.9833]]}}, "values": {"formation_energy_eV_per_atom": -3.32, "energy_above_hull_meV_per_atom": 0, "cohesive_energy_eV_per_atom": 6.92, "band_gap_eV": 3.12, "gap_is_direct": false, "least_direct_gap_eV": 3.28, "density_g_per_cm3": 8.57, "volume_Å3_per_atom": 13.05, "magnetic_order": "antiferromagnetic", "kind_of_order_is_decided_in_this_method": true, "net_moment_μB_per_formula_unit": 0.0, "formation_energy_with_spin_orbit_eV_per_atom": -3.307, "band_gap_with_spin_orbit_eV": 2.7, "dimensions_of_bonding": 3, "is_polar": false, "nearest_neighbours_Å": {"Nb–O": 1.86, "Cm–O": 2.38}, "neighbours": {"Cm": "8 O at 2.38 to 2.53 Å", "Nb": "6 O (2 at 1.86, 2 at 1.97 and 2 at 2.29 Å)", "O1": "1 Nb at 1.86 Å and 2 Cm at 2.38 and 2.45 Å", "O2": "2 Nb at 1.97 and 2.29 Å and 2 Cm at 2.40 and 2.53 Å"}, "shortest_distances_of_other_pairs_Å": {"Nb–Nb": 3.48, "Cm–Nb": 3.58, "Cm–Cm": 3.81}, "lowest_mixture_of_other_formulas": [{"formula": "CmNb3O9", "space_group": "P2_1/m", "share_of_atoms": 0.542, "formation_energy_eV_per_atom": -3.085, "structure_is_by_analogy": true}, {"formula": "Cm3NbO7", "space_group": "Pnma", "share_of_atoms": 0.458, "formation_energy_eV_per_atom": -3.416, "structure_is_by_analogy": true}], "energy_above_that_mixture_meV_per_atom": -83}, "notes_on_the_results": {"notes": ["Through its 8 O, Cm shares edges with 4 Cm and 4 Nb, and corners with 4 Nb. Through its 6 O, Nb shares edges with 4 Cm and 2 Nb, and corners with 4 Cm.", "The formation energy is relative to antiferromagnetic distorted double hcp Cm, bcc Nb and O₂ molecules.", "Another structure of this formula, one built by analogy with a form of NdNbO₄, in space group C2/c, lies 4 meV per atom below the crystal, which counts as a tie, and has nearly the same volume.", "The relaxed crystal is itself among the listed phases, one built by analogy with a form of NdTaO₄."]}, "run_times": {"relaxation_and_ground_state": ["r²SCAN single point, 12 runs (spin-polarised): from 29 s (24 atoms, 32 k-points, light settings) to 78 s (24 atoms, 30 k-points, light settings) on 4 vCPUs (Intel Xeon), summing to 8.3 min.", "r²SCAN single point, 9 runs (spin-polarised): from 8 s (24 atoms, 32 k-points, light settings) to 23 s (12 atoms, 256 k-points) on 16 vCPUs (Intel Xeon), summing to 2.5 min.", "r²SCAN relaxation (12 atoms, 60 k-points, spin-polarised, 10 steps): 43 s on 16 vCPUs (Intel Xeon).", "r²SCAN single point with band energies, 4 runs (24 atoms, spin-polarised): from 22 s (24 k-points, bands at 16 k-points) to 45 s (128 k-points, bands at 95 k-points) on 16 vCPUs (Intel Xeon), summing to 2.2 min.", "r²SCAN+SOC single point with band energies, 2 runs (24 atoms, 24 k-points): 2.9 min (bands at 16 k-points) and 24 min (with a search for the band edges over many further k-points) on 16 vCPUs (Intel Xeon).", "Together these used 9.1 vCPU-hours."]}}